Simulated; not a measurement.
{"formula": "LiSmGe", "space_group": "P-62m", "property": "electric field gradients and quadrupole couplings", "method": {"name": "r²SCAN", "program": "our DFT code", "known_error": "In our tests on 74 crystals, 83 quadrupole couplings of various elements lay typically 10% from the measured ones, and within 25% four times in five, though small ones can be far off."}, "notes": ["The gradients are for atoms at rest. Vzz is the tensor's principal value of largest size. A coupling is the size of eQVzz/h, for the isotope's tabulated quadrupole moment Q (Stone, IAEA, INDC(NDS)-0833, 2021). A site's number counts its element's sites in the structure's order.", "In our tests on five metals of lanthanides with 4f in the core, each relaxed in both codes, our DFT code's and VASP's gradients at atoms other than the lanthanide and Pt differed by up to a quarter, and small ones and their asymmetries by more.", "Any hyperfine field from the 4f moments of Sm is left out.", "The remaining notes are on the crystal's structure and ground state.", "Sm is calculated as trivalent, with its 4f electrons held in the core, so their moment and levels are left out. Its PAW file is pslibrary's, regenerated with an added f projector that was set by agreement with VASP."], "caution": "Some of these results are doubtful; see the notes after them.", "values": {"sites": {"Li": {"Vzz_1e21_V_per_m2": 0.05, "asymmetry": 0.35, "Vzz_axis": "at right angles to c", "isotope": "7Li", "quadrupole_coupling_size_MHz": 0.047, "highest_NQR_line_MHz": 0.024}, "Sm": {"Vzz_1e21_V_per_m2": null}, "Ge1": {"Vzz_1e21_V_per_m2": -3.31, "asymmetry": 0.0, "isotope": "73Ge", "quadrupole_coupling_size_MHz": 15.7, "highest_NQR_line_MHz": 2.61}, "Ge2": {"Vzz_1e21_V_per_m2": -1.76, "asymmetry": 0.0, "isotope": "73Ge", "quadrupole_coupling_size_MHz": 8.35, "highest_NQR_line_MHz": 1.39}}}, "structure": {"cell": {"a": 7.214, "c": 4.303}, "sites": [["Li", "3f", 0.2325, 0, 0], ["Sm", "3g", 0.5806, 0, 0.5], ["Ge", "1b", 0, 0, 0.5], ["Ge", "2c", "1/3", "2/3", 0]], "relaxed_in": "r²SCAN", "starting_structure": "a calculated one from the Materials Project"}, "ground_state": {"method": "r²SCAN", "program": "our DFT code", "energy_above_hull_meV_per_atom": 0, "magnetic_order_without_4f_moments": "none"}, "notes_on_the_results": {"notes": ["In 10²¹ V/m², Vzz comes out as +14.3 (asymmetry 0.35) at Sm. That isn't given as a value, since the 4f electrons are frozen as a round shell, which leaves out their own gradient.", "At Ge1 and Ge2, a coarser mesh of k-points may change the gradient by up to a quarter, or by 0.04 × 10²¹ V/m² where it is small.", "The remaining notes are on the crystal's structure and ground state.", "The ground state's bands, in r²SCAN, touch or overlap only slightly, and that functional can close a real gap."]}, "run_times": {"this_property": ["Our DFT code, r²SCAN single point with electric field gradients (9 atoms, 2,736 k-points): 18 s on 16 vCPUs (AMD EPYC).", "Our DFT code, r²SCAN single point with electric field gradients (9 atoms, 1,215 k-points): 30 s on 4 vCPUs (AMD EPYC).", "Together these used 6.8 vCPU-minutes."]}}